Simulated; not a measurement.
{"formula": "Er2MgSe4", "space_group": "Fd-3m", "property": "point defect", "of": {"defect": "Mg vacancy"}, "method": {"name": "HSE06 supercell at one k-point, with the atoms held where r²SCAN+rVV10 left them after a search in PBEsol, and corrected for its size", "program": "VASP 6.6.1, with our DFT code for the band gap and the permittivities, and pydefect 0.10.1 for the correction", "known_error": "This sort of defect wasn't checked systematically, but donors' levels deeper than 0.1 eV were 0.3 eV from measured ones on average, and anion vacancies' 0.5 eV; it binds localised holes less deeply than our study in r²SCAN, by up to 2 eV in the widest gaps."}, "notes": ["Charges from +4 to −2 were calculated, in a supercell of 56 atoms whose images lie 11.5 Å apart. There, at one mean-value k-point, away from Γ, VASP relaxed 24 defect structures with PBEsol, and then, with r²SCAN+rVV10, the best at each charge that the defect held. A relaxation stops, often at its first step in the second functional, once it is predicted to gain under 4 meV more in the first or 8 meV in the second, and that gain is counted. One that runs out of steps may have up to 50 meV left. The size correction (after Kumagai and Oba) uses a static permittivity of 12.3.", "At a charge of 0 or above, the vacancy's holes can bond the anions around it in many ways. So further starting structures brought those anions together, or moved one towards the empty site. The most promising new structures, if any, were also relaxed in r²SCAN+rVV10, and count where it finds them clearly lower. A still lower one isn't ruled out.", "The remaining notes are on the crystal's structure and ground state.", "Er is calculated as trivalent, with its 4f electrons held in the core, so their moment and levels are left out. Its PAW file is pslibrary's, regenerated with an added f projector that was set by agreement with VASP.", "The gap in r²SCAN+rVV10 is typically 20 to 30% too narrow, by our tests."], "caution": "Some of these results are doubtful; see the notes after them.", "structure": {"origin_choice": 2, "cell": {"a": 11.488}, "sites": [["Er", "16c", 0, 0, 0], ["Mg", "8b", 0.375, 0.375, 0.375], ["Se", "32e", 0.2452, 0.2452, 0.2452]], "relaxed_in": "r²SCAN+rVV10", "starting_structure": "a calculated one from the Materials Project"}, "values": {"host_band_gap_eV": 2.18, "stable_charges": null, "transition_levels": [{"charges": "+2/-2", "above_valence_band_eV": null, "below_conduction_band_eV": null}]}, "ground_state": {"method": "r²SCAN+rVV10", "program": "our DFT code", "energy_above_hull_meV_per_atom": 4, "magnetic_order_without_4f_moments": "none"}, "notes_on_the_results": {"notes": ["VASP then ran HSE06 on seven of the defect's structures and on the perfect cell, with the atoms held. Those are the states that were stable in r²SCAN or might become so, and the hybrid hasn't tested any other charge. The valence-band top is the perfect cell's highest level, moved by r²SCAN's step from its k-point to the true top, and the gap of 2.2 eV is HSE06's by our DFT code. The 4f electrons of Er are held in the core, so any band edge, level or trapping that they would bring is left out.", "As the Fermi level rises through the gap, the defect's charge seems to go from +2 to −2. (+2/−2) isn't settled: at a charge of 0, a further hole may well be held like the one before it, but this method can't show by how much. The charge of +2 may not be stable at all, since the state at a charge of 0 may lie lower.", "Counting from the valence-band top, the study from r²SCAN+rVV10's energies, in the same gap, has (+2/−1) unsettled at 0.37 eV; (−1/−2) at 0.56 eV. That study's energy at a charge of −1 isn't plain r²SCAN's, whose self-interaction tends to spread a carrier. The trapped hole's energy is taken from its orbital, as calculated in the same structure without that carrier. Not all of that study's levels are settled.", "At a charge of −2, its 4 nearest Se (at first 2.58 Å away) move about 0.05 Å outwards. At a charge of +2, one Se atom nearby moves 3.3 Å, into the empty site, and then has 3 Se at 2.51 to 2.55 Å.", "With self-interaction taken out, the study in r²SCAN traps a hole 0.56 eV from the valence-band top, at a charge of −1. Methods can differ by half an eV or more on such a carrier, even on one structure.", "These further numbers aren't settled. By HSE06's own states, at +3, +2, +1, 0, −1 and −2, (0/−1) lies 0.26 eV inside the valence band, and (+2/−2) lies 0.52 eV above the valence-band top. The energy of so spread a hole depends on the cell. At its one k-point, the perfect crystal's highest filled level lies 0.10 eV below the valence-band top, and the hole gains up to 0.09 eV by exchange with itself.", "At a charge of +2 it has in effect become Se on Mg's site beside a vacancy of Se. No barrier to that change was calculated, so a plain vacancy may persist, with other levels. Only the nearest neighbours are listed, so longer bonds may be left out.", "The remaining notes are on the crystal's structure and ground state.", "Learned potentials relaxed some other structures of this formula and put them higher, and DFT didn't calculate them, so one may still be lower."]}, "run_times": {"this_property": ["Our DFT code, r²SCAN single point, 2 runs (14 atoms): 7 s (3×3×3 k-mesh) and 19 s (5×5×5 k-mesh) on 4 vCPUs.", "Our DFT code, r²SCAN single point with band energies, 3 runs (14 atoms): from 10 s (3×3×3 k-mesh, bands at 2 k-points) to 14 s (3×3×3 k-mesh, bands at 22 k-points) on 4 vCPUs, summing to 36 s.", "Our DFT code, HSE06 single point (14 atoms, 3×3×3 k-mesh): 22 s on 16 vCPUs (AMD EPYC).", "Our DFT code, r²SCAN DFPT Γ-point phonons, permittivity and Born charges with their ground state (14 atoms, 4×4×4 k-mesh, 6×6×6 k-mesh for the field's response in a reduced basis): 4.2 min on 16 vCPUs (AMD EPYC).", "pydefect, finite-size charge corrections, 37 runs: 2 to 3 s each on 4 vCPUs, summing to 77 s.", "Its runs, timed or not, include those on the perfect crystal, and the semilocal search for the defect's structures."]}}